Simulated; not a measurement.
{"property": "binding of a point defect to a dislocation", "host": "Ge", "host_structure": "diamond-cubic", "dislocation": "30° Shockley partial", "burgers_vector": "1/6⟨112⟩, 2.32 Å long", "line": "⟨110⟩", "glide_plane": "{111}", "form": "glide set, with its core atoms paired along the line", "defect": "interstitial Pd", "series": ["Interstitials at the 30° Shockley partial in Ge, by defect", "Interstitial Pd at the dislocations of Ge, by dislocation", "Interstitial Pd at the 30° Shockley partial in diamond-cubic elements, by host"], "definition": "The defect's energy in the perfect crystal less that at its best place found at the core, each over the same cell without it, so that a positive value means attraction. The defect is defined by the atoms added and removed, and may take any shape. The main value has the Fermi level at the middle of each method's own gap, and on each side the charge that HSE06 makes stable there, among those found. The cores' own bands keep their filling.", "cell": "A periodic cell of 576 atoms, 16.1 Å long along the line, has two straight dislocations of opposite sign, joined by a ribbon of intrinsic stacking fault. Each lies 19 Å from the nearest other, and the cell was strained to cancel its mean stress, except along the line. One dislocation takes the defect.", "method": "Plane-wave PAW DFT in our DFT code, at 0 K, with no vibrations or spin–orbit coupling. Every run has a cutoff of 330 eV (the middle of its fade, and below the program's default for many elements), with our DFT code's larger frozen core for Ge, and Gaussian smearing of 0.01 eV. r²SCAN relaxed the structures, at its own lattice. The values in HSE06 and a dielectric-dependent r²SCAN hybrid (5.6% exact exchange, which is 1/ε∞ in r²SCAN) are single points on those. Each supercell's energy follows our DFT code's search for lower electronic states, magnetic ones included. The reference is a perfect supercell of 576 atoms with the same length along the line. Forces are under 0.02 eV/Å, at the k-point (¼, ¼, ¼). Charged cells have Kumagai and Oba's correction, with r²SCAN's static permittivity (a mean of 17.7), and the two cells are aligned by the potential at the atoms farthest from the cores. A charge counts only where our own test finds its carriers bound to the defect, and not spread through the cell or along a core. A carrier that only a hybrid's own relaxation would trap is missed.", "search": "At the core the learned potential PET-MAD made 96 relaxations, from unlike hollows and other places and from random leaps. At each charge of the main search another learned potential relaxed 76 starts. In 56 more in all, the interstitial had changed places with a near atom. DFT relaxed 11 structures: the lowest of those, and at other charges its own lowest. The perfect crystal was searched likewise, with 5 in DFT.", "known_errors": "This kind of calculation missed its small check against measurements. In Si, r²SCAN binds neutral O 44% and neutral B 90% more strongly than measured, and neutral Au 53% more weakly, though measurements average over sites. A weaker check of sites, mostly against images of nitride alloys, passed with 9 of 10: in eight cases in GaN, AlN and diamond (four from one experiment) r²SCAN puts the solute on the observed side of the core, as its size alone would, and in GaN it picks the dislocation that gathers more Al, but not the one that gathers more Mg. Binding energies in other hosts, and the charge levels, are unchecked. In 15 repeats, a cell with 1.8 times the atoms changed r²SCAN's binding by 0.025 eV (3%) on average, and by up to 0.08 eV (20%) for a charged dopant in GaAs. In 5, a longer line changed it by 0.016 eV (1%) on average. In 29 random cases, two searches from different seeds, one twice as wide and neither with exchanges of atoms, gave main values within 0.05 eV in 25. For a vacancy and an interstitial in SiC they differed by 0.6 and 0.7 eV (19 and 66%). In 6 cases the energy at some charge differed by over 0.1 eV, so the other charges and the levels are less sure. On 67 bindings in 14 semiconductors, r²SCAN in VASP differed by 0.024 eV (2%) on average, and at most by 0.18 eV (43%), for Cu in InP. That leaves out five in which VASP ended in another spin state, and those in which it gave no value. In 58 tests of r²SCAN, PBEsol and RPBE on small cells, these settings gave forces within 0.5% of those at 600 eV with the default cores.", "doubts": ["Some of these results are doubtful; see the notes after them."], "charge": {"at_the_core": 0, "in_the_perfect_crystal": 0}, "binding_energy_eV": {"r²SCAN": 0.77, "HSE06": 0.74, "dielectric-dependent r²SCAN hybrid": 0.78}, "agreement": "All find attraction. They span 0.04 eV, or 5% of their mean size.", "by_charge": {"+2": {"r²SCAN at the core": "leaves holes in a band", "r²SCAN in the perfect crystal": "leaves holes in a band"}, "0": {"r²SCAN at the core": "6 Ge at 2.43–2.69 Å, 0.0 μB", "r²SCAN in the perfect crystal": "6 Ge at 2.47–2.55 Å, 0.0 μB", "binding_eV": {"r²SCAN": 0.77, "HSE06": 0.74}}, "−1": {"r²SCAN at the core": "7 Ge at 2.44–3.04 Å, 1.0 μB, but not stable while the clean core is neutral, so the core itself may hold these carriers", "r²SCAN in the perfect crystal": "not calculated"}, "−2": {"r²SCAN at the core": "leaves electrons in a band", "r²SCAN in the perfect crystal": "leaves electrons in a band"}}, "charge_levels": {"about": "Transitions between the charges that count, in eV above the perfect crystal's valence edge, so with no shallow, hydrogen-like ones. HSE06 has only the charges that r²SCAN makes stable in or near its gap, at the core or in the crystal. The core's are given only within the window in which the clean core stays neutral, as judged by the clean array's bands and by opening a bond to trap two carriers.", "r²SCAN": {"crystal's_gap": 0.34, "in_the_perfect_crystal": "none found", "window": [0.09, 0.23], "at_the_core": "none found", "binding_eV_with_the_Fermi_level_at_the_window's_ends": [0.77, 0.77]}, "HSE06": {"crystal's_gap": 0.77, "in_the_perfect_crystal": "none found", "window": [0.11, 0.61], "at_the_core": "none found", "binding_eV_with_the_Fermi_level_at_the_window's_ends": [0.74, 0.74]}}, "by_place": {"about": "r²SCAN's binding at each unlike place that it relaxed, with the charge 0 there and in the perfect crystal.", "columns": ["x from the core's middle (Å)", "y", "the clean site's volume (% over the crystal's)", "nearest atoms", "binding (eV)"], "rows": [[0.1, -1.1, 4.1, "6 Ge at 2.43–2.69 Å", 0.77], [0.2, -1.2, 3.9, "6 Ge at 2.41–2.58 Å", 0.62], [0.6, 1.3, 2.5, "7 Ge at 2.55–3.15 Å", 0.51], [3.8, 0.3, 0.0, "4 Ge at 2.41–2.64 Å", 0.49], [-0.1, -1.0, 5.4, "5 Ge at 2.48–2.82 Å", 0.49], [-0.3, 0.7, 1.6, "7 Ge at 2.44–2.92 Å", 0.31]]}, "structures_in_r²SCAN": {"about": "Of the main states. Atoms are given in Å from the guest, with z along the line, and at the core y normal to {111}. The crystal's nearest neighbours are 2.46 Å apart. An interstitial's clean site is the six nearest atoms of the clean cell. A Löwdin charge depends on its basis, and suits only a comparison of the two places.", "clean_core": {"period_ang": 8.03, "in_8.03_ang_of_line": {"rings_of_3_4_5_or_7_atoms": {"5": 3}, "atoms_without_their_four_usual_neighbours": {}}, "shortest_and_longest_bonds_ang": {"Ge–Ge": [2.41, 2.57]}, "least_and_greatest_bond_angle_deg": [90, 126]}, "at_the_core": {"ang_from_the_core's_middle": 1.1, "side": "away from the extra half-plane (stretched)", "clean_site's_Voronoi_volume_percent_over_the_crystal's": 4.1, "electron's_potential_energy_at_the_clean_site_over_the_far_atoms'_eV": -0.01, "nearest_atoms": "6 Ge at 2.43–2.69 Å", "host_atoms_that_moved_over_0.3_bonds": 0, "Lowdin_charge_e": 0.37, "moment_added_to_the_cell_muB": 0.0, "atoms": ["Pd 0.00 0.00 0.00", "Ge 2.21 1.01 0.04", "Ge -0.08 2.14 1.19", "Ge 1.92 -1.48 -0.41", "Ge -0.72 -2.24 -0.88", "Ge -2.28 1.06 0.76", "Ge -1.95 -1.46 1.13", "Ge -1.94 -1.42 -2.94", "Ge -0.65 -2.21 3.19", "Ge -3.27 1.87 -1.36", "Ge -2.06 1.03 -3.37", "Ge 2.97 -2.31 1.63", "Ge 3.20 1.88 -2.01", "Ge 1.74 -1.45 3.59", "Ge -0.03 2.07 3.71", "Ge 3.33 1.85 2.05"]}, "in_the_perfect_crystal": {"nearest_atoms": "6 Ge at 2.47–2.55 Å", "host_atoms_that_moved_over_0.3_bonds": 0, "Lowdin_charge_e": 0.37, "moment_added_to_the_cell_muB": 0.0, "relaxation_volume_from_the_cell's_pressure_ang3": 15.0, "atoms": ["Pd 0.00 0.00 0.00", "Ge 0.42 -1.16 2.14", "Ge 0.42 -1.16 -2.14", "Ge -0.82 2.33 0.00", "Ge 0.40 1.41 2.08", "Ge 0.40 1.41 -2.08", "Ge 1.60 -1.98 0.00", "Ge -3.02 -1.07 0.00", "Ge -1.92 -1.93 2.05", "Ge -3.10 1.41 0.00", "Ge -1.92 -1.93 -2.05", "Ge 2.72 2.20 2.02", "Ge 2.72 2.20 -2.02", "Ge 3.88 -1.10 0.00", "Ge 3.85 1.36 0.00"]}}, "notes_on_the_results": {"doubts": ["Our DFT code warned of gap_may_close in HSE06 and the dielectric-dependent r²SCAN hybrid."]}, "run_times": ["r²SCAN relaxation of the host alone in the dipole's cell, with a search for lower electronic states, in our DFT code (576 atoms): 397 s on 32 vCPUs (AMD EPYC).", "a search of a defect's sites and shapes, with the learned potential PET-MAD, 2 runs (576 atoms): 437 to 478 s each on 16 vCPUs (AMD EPYC).", "r²SCAN relaxation of the defect in the dipole's cell, with a search for lower electronic states, in our DFT code, 11 runs (577 atoms): 40 to 89 s each on one H100.", "relaxations with a learned potential, and not DFT, 9 runs (577 atoms): 4 to 17 s each on one shared H100.", "r²SCAN relaxation of the host after the guest has left, in the dipole's cell, with a search for lower electronic states, in our DFT code, 2 runs (576 atoms): 27 to 39 s each on one H100.", "HSE06 single point of the defect in the dipole's cell, with a search for lower electronic states, in our DFT code (577 atoms): 59 s on one H100.", "HSE06 single point of the host alone in the dipole's cell, with a search for lower electronic states, in our DFT code (576 atoms): 48 s on one H200.", "r²SCAN relaxation of carriers that the clean core traps, in the dipole's cell, with a search for lower electronic states, in our DFT code, 2 runs (576 atoms): 408 to 462 s each on 32 vCPUs (AMD EPYC).", "dielectric-dependent r²SCAN hybrid single point of the defect in the dipole's cell, with a search for lower electronic states, in our DFT code (577 atoms): 75 s on one H100.", "dielectric-dependent r²SCAN hybrid single point of the host alone in the dipole's cell, with a search for lower electronic states, in our DFT code (576 atoms): 66 s on one H200.", "r²SCAN relaxation of the host alone in the perfect supercell, with a search for lower electronic states, in our DFT code (576 atoms): 359 s on 32 vCPUs (AMD EPYC).", "r²SCAN relaxation of the defect in the perfect supercell, with a search for lower electronic states, in our DFT code, 5 runs (577 atoms): 41 to 51 s each on one H100.", "HSE06 single point of the defect in the perfect supercell, with a search for lower electronic states, in our DFT code (577 atoms): 58 s on one H100.", "HSE06 single point of the host alone in the perfect supercell, with a search for lower electronic states, in our DFT code (576 atoms): 46 s on one H200.", "dielectric-dependent r²SCAN hybrid single point of the defect in the perfect supercell, with a search for lower electronic states, in our DFT code (577 atoms): 70 s on one H100.", "dielectric-dependent r²SCAN hybrid single point of the host alone in the perfect supercell, with a search for lower electronic states, in our DFT code (576 atoms): 62 s on one H200."]}